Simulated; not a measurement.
{"formula": "C7H8BiBr3Te", "space_group": "P2_1/c", "property": "band gap", "method": {"name": "HSE06, without phonons or spin–orbit coupling, but for the values that name the coupling", "program": "dft", "known_error": "In our tests on 56 compounds of Tl, Pb or Bi, HSE06 without spin–orbit coupling missed the measured gap by 0.5 eV on average, and was usually too wide."}, "notes": ["HSE06's band edges were sought on its k-mesh, at points where the ground state's bands lie at or near their edges, and where its own levels pointed to a narrower gap. So a place that symmetry doesn't fix is usually taken from those bands, and is only rough.", "The change that spin–orbit coupling makes to the gap is from HSE06 made self-consistent with it.", "HSE06's band edges weren't searched for again with the coupling, so its gap with that may really be narrower.", "In our tests on 16 gaps under 4 eV, HSE06 with the coupling was 0.2 eV narrower than measured on average, and it can be 1 eV narrower in an ionic crystal.", "Coordinates of k are in the reciprocal axes of the conventional cell."], "caution": "The crystal's structure or ground state is in some doubt; see the notes after the results.", "structure": {"cell": {"a": 8.417, "b": 6.745, "c": 22.68, "beta": 100.33}, "sites": [["Bi", "4e", 0.0197, 0.2437, 0.4475], ["C", "4e", 0.1391, 0.621, 0.3335], ["C", "4e", 0.256, 0.2135, 0.2812], ["C", "4e", 0.2916, 0.0619, 0.2441], ["C", "4e", 0.3389, 0.2223, 0.3401], ["C", "4e", 0.4074, 0.58, 0.7656], ["C", "4e", 0.4558, 0.0814, 0.362], ["C", "4e", 0.4893, 0.5702, 0.8245], ["H", "4e", 0.0372, 0.5275, 0.3148], ["H", "4e", 0.2069, 0.668, 0.2994], ["H", "4e", 0.1657, 0.1775, 0.7635], ["H", "4e", 0.1005, 0.7517, 0.8567], ["H", "4e", 0.2295, 0.0555, 0.198], ["H", "4e", 0.4186, 0.1785, 0.6586], ["H", "4e", 0.4331, 0.698, 0.7363], ["H", "4e", 0.4779, 0.589, 0.0923], ["Te", "4e", 0.2981, 0.0461, 0.8987], ["Br", "4e", 0.1018, 0.6087, 0.1627], ["Br", "4e", 0.1788, 0.0887, 0.069], ["Br", "4e", 0.2378, 0.5829, 0.9815]], "relaxed_in": "r²SCAN+rVV10", "starting_structure": "a measured one from the Crystallography Open Database"}, "values": {"band_gap_eV": 3.23, "gap_type": "indirect, but nearly direct", "valence_top_at": "zone-boundary point k = (0.5, 0.5, 0)", "conduction_bottom_at": "zone-boundary point k = (0, 0.5, 0.5)", "least_direct_gap_eV": 3.24, "least_direct_gap_at": "near k = (0, 0.47, 0)", "band_gap_with_spin_orbit_eV": 2.64, "gap_type_with_spin_orbit": "indirect", "least_direct_gap_with_spin_orbit_eV": 2.68}, "ground_state": {"method": "r²SCAN+rVV10", "program": "dft", "energy_above_hull_meV_per_atom": 131, "band_gap_eV": 2.77, "band_gap_with_spin_orbit_eV": 2.23, "magnetic_order": "none"}, "notes_on_the_results": {"notes": ["The remaining notes are on the crystal's structure and ground state.", "The ground state's band edges weren't searched for again with spin–orbit coupling, so its gap with that may be too wide."]}, "run_times": {"this_property": ["HSE06 single point with band energies, 2 runs (80 atoms, 6 k-points): 47 s (bands at 4 k-points) and 64 s (bands at 8 k-points) on 32 vCPUs (AMD EPYC).", "HSE06+SOC single point with band energies (80 atoms, 6 k-points, bands at 4 k-points): 7.0 min on 32 vCPUs (AMD EPYC).", "Together these used 4.7 vCPU-hours."]}}